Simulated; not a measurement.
{"property": "hyperfine couplings of a paramagnetic defect, as ESR and ENDOR would see them", "host": "monoclinic HfO₂", "formula": "HfO2", "defect": "F on a site of O next to Sr on a site of Hf", "symbol": "F_O–Sr_Hf", "charge": 0, "spin_S": "1/2", "lies_on": "site 2 of O's 2 kinds (3 Hf at a mean 2.08 Å in the crystal)", "method": "Every coupling is calculated by DFT, and not measured, in the plane-wave PAW program VASP 6.6.1 (a patched build), with the tensors as in Szász, Hornos, Marsman and Gali (Phys. Rev. B 88, 075202). Each is under its method's name: the screened hybrid HSE06; DD-PBE0, an unscreened hybrid with a share of 1/ε∞ = 0.22 of exact exchange (with ε∞ from r²SCAN in our DFT code); the meta-GGA r²SCAN; or the GGA PBEsol. With less exact exchange a trapped carrier tends to spread further. The cell has 144 sites, on r²SCAN's lattice from our DFT code, with the Γ point alone, a cutoff of 400 eV and the PAW files F, Hf_sv, O and Sr_sv_GW. The starting structure and the spin came from an earlier search over sites, shapes and spins, in r²SCAN and HSE06 in our DFT code. HSE06 relaxed it at that spin, aiming at forces under 0.05 eV/Å. Each method was then made self-consistent at that one structure and spin, from HSE06's orbitals. The contact term includes VASP's perturbative term for the core's polarisation at F and O, which VASP finds with a GGA's potential in every method. It leaves out the frozen core's polarisation at Hf and Sr. No quadrupole coupling is given for Hf, as the field gradient there depends too much on the PAW file or on spin–orbit coupling. The calculation is scalar-relativistic, with no spin–orbit coupling, and so has no g shift and no orbital term. It has no vibrations either. Nuclear spins, moments and abundances are from EasySpin's table, after Stone (IAEA INDC(NDS)-0658 and 0650).", "lab_check": "For nuclei other than transition-metal guests' own, the method passed its check against 73 measured couplings of 45 centres: HSE06's median error in a coupling's size was 7%, with 65 within 30%. DD-PBE0's was 7%, r²SCAN's 10% and PBEsol's 19%. HSE06's median error in 16 measured quadrupole couplings' sizes was 8%, and 58 of 71 centres had the point group of their source's model. Signs weren't checked, and many of the measured values were read from abstracts or from others' tables. Another 8 measured centres have no finished calculation.", "known_error": "In tests in HSE06 on a few centres, the largest coupling of the atom with the most spin changed by up to 7% in a cell twice as large (5 centres, in SiC, AlN, Si₃N₄ and HfO₂), by up to 3% with a higher cutoff and finer grids (9 centres), and by under 1% when relaxed further (10). In the first two of those tests, weaker couplings changed by up to 11% and 6%. All of those were at the Γ point. For five more centres in smaller cells of InGaZnO₄, In₂O₃ and ZnO, three of them at a mean-value point, the higher cutoff and finer grids changed none by over 4%. In narrower gaps the spin reaches further, and the errors are larger: for Se⁺ in Si, in PBEsol, 512 sites on a mesh changed the nearest Si's coupling by about 20%, and a weaker one by over a factor of two. Each PAW file was tested on a few small radicals or free ions, against all-electron X2C in PySCF in the same functional, with the coupling's operator by our own code. Each isotope below has VASP's error in a for the worst test with s-like spin, and for the worst with pure p or d spin, whose a comes from polarisation alone, where there was such a test. Those errors are percentages of the all-electron HSE06 value, and a positive one lies on the side away from zero. With p or d spin, much of r²SCAN's and PBEsol's difference from HSE06 in a is this error in the core's treatment, so b and the atoms' spins compare the functionals more fairly. The field gradients weren't tested in that way. Quadrupole couplings of B, Zn, Ga, Ge and In may be somewhat off. Searching 61 defects again, with three times the random moves, found a lower state at 7 of their 183 stable charges (4%).", "definitions": "Couplings are for H = S·A·I, with the state's whole spin S, and include the sign of the isotope's magnetic moment. The isotropic part a is the contact term. The axial part b is half of the dipolar principal value of largest size, so an axial tensor has a + 2b along its axis and a − b across it. At g = 2, 28.0 MHz splits a line by 1 mT. Vzz is the electric field gradient's principal value of largest size, and η is |Vxx − Vyy|/|Vzz|. In the methods other than HSE06, b and Vzz are from the principal values whose axes lie nearest to HSE06's. An atom's spin is the net spin, in electrons, of all the space that is nearer to it than to any other atom, so a vacancy's is shared among its neighbours. The parts by angular momentum are those within its PAW sphere, which misses much of a diffuse orbital and can take in some of a neighbour's. Places are in Å from the defect's middle. They and the axes are in the Cartesian frame of the primitive cell below. A small v is a vacancy.", "notes": ["In the search this charge was never the lowest, at any Fermi level in the gap, so it would be seen only out of equilibrium, as after light or irradiation."], "structure_in_HSE06": {"in_words": "One F lies on a 3-fold site of O, with 2 Hf at 2.07 to 2.20 Å, 1 Sr at 2.30 Å and 3 O at 2.43 to 2.67 Å. One Sr lies on a 7-fold site of Hf, with 1 F at 2.30 Å and 6 O at 2.31 to 2.47 Å. Those two atoms are 2.30 Å apart.", "atoms_as_element_x_y_z_spin": ["F 0.59 0.92 -0.36 0.00", "Sr -0.59 -0.92 0.36 0.02", "Hf 2.37 1.93 -0.05 0.00", "Hf -0.26 1.45 -2.32 0.00", "O -1.45 -2.39 -1.20 0.00", "O 1.57 -1.81 0.72 0.56", "O -1.89 -2.45 1.63 0.00", "O 0.16 -0.06 2.45 0.00", "O 1.51 2.50 -1.94 0.00", "O -2.33 0.43 1.46 0.01", "O -1.79 0.37 -1.37 0.00", "O 1.08 3.33 0.66 0.00", "O 0.93 -0.10 -2.91 0.00", "O -1.29 2.95 -1.05 0.00", "O 3.30 0.30 -1.26 0.00", "O 2.90 0.44 1.37 0.00", "O 3.40 -2.26 1.60 0.41"]}, "spin_on_all_atoms_by_element": {"HSE06": {"F": 0.0, "Hf": -0.03, "O": 1.01, "Sr": 0.02}, "DD-PBE0": {"F": 0.0, "Hf": -0.03, "O": 1.01, "Sr": 0.02}, "r²SCAN": {"F": 0.0, "Hf": -0.02, "O": 1.01, "Sr": 0.02}, "PBEsol": {"F": 0.0, "Hf": -0.01, "O": 1.0, "Sr": 0.02}}, "isotopes": {"⁸⁷Sr": {"I": "9/2", "γ/2π_MHz/T": -1.851, "Q_barn": 0.305, "natural_abundance_percent": 7.0, "tests_on_radicals": {"with s-like spin": {"all_electron_a_in_HSE06_MHz": -405, "VASP's_error_percent": {"HSE06": -2, "r²SCAN": 24, "PBEsol": -1}}, "VASP's_error_in_b_in_HSE06_percent": 8}}, "¹⁹F": {"I": "1/2", "γ/2π_MHz/T": 40.078, "natural_abundance_percent": 100.0, "tests_on_radicals": {"with s-like spin": {"all_electron_a_in_HSE06_MHz": 999, "VASP's_error_percent": {"HSE06": -1, "r²SCAN": 7, "PBEsol": 0}}, "with pure p spin": {"all_electron_a_in_HSE06_MHz": 153, "VASP's_error_percent": {"HSE06": 32, "r²SCAN": 205, "PBEsol": 59}}, "VASP's_error_in_b_in_HSE06_percent": 1}}, "¹⁷O": {"I": "5/2", "γ/2π_MHz/T": -5.774, "Q_barn": -0.0256, "natural_abundance_percent": 0.038, "tests_on_radicals": {"with s-like spin": {"all_electron_a_in_HSE06_MHz": -275, "VASP's_error_percent": {"HSE06": 3, "r²SCAN": 15, "PBEsol": 6}}, "with pure p spin": {"all_electron_a_in_HSE06_MHz": -58.8, "VASP's_error_percent": {"HSE06": 5, "r²SCAN": 69, "PBEsol": 19}}, "VASP's_error_in_b_in_HSE06_percent": 2}}, "¹⁷⁷Hf": {"I": "7/2", "γ/2π_MHz/T": 1.728, "Q_barn": 3.37, "natural_abundance_percent": 18.6, "tests_on_radicals": {"with pure d spin": "none", "with s-like spin": {"all_electron_a_in_HSE06_MHz": 511, "VASP's_error_percent": {"HSE06": 10, "r²SCAN": 10, "PBEsol": 12}}, "VASP's_error_in_b_in_HSE06_percent": -7}}}, "about_the_shells": "No symmetry was imposed on the runs. The approximate point group has those of the crystal's operations that keep the nearby atoms within 0.07 Å (0.2 Å in a flexible network, if its bonds match), and the main spins and their couplings within 15%, in HSE06 or on a mesh if one was run. Spins and tensors are averaged over it, since the supercell and its k-point often have less symmetry than the defect. Where they split like nuclei by more than that, the group found is too low. A shell is the nuclei of one element that lie about as far from the defect's middle and whose principal values match within about 5% of the largest, by symmetry or by chance. Its values are their mean, and its place, neighbours and axis are those of one of them. Only the defect's own atoms, those with the most spin and the most strongly coupled are given, and none that lies nearly as close to the defect's image in the next cell. The values are for one frozen structure, whose spin can be gathered on fewer atoms than ESR finds. A real centre that hops or tunnels between like distortions shows their average, and one on another of the host's sites may differ.", "approximate_point_group": "C1", "shells": [{"nucleus": "⁸⁷Sr", "count": 1, "role": "the defect's own", "place_Å": "-0.59 -0.92 0.36", "from_the_nearest_atom_with_the_most_spin_Å": 2.37, "neighbours": "1 F at 2.30 Å and 6 O at 2.31 to 2.47 Å", "spin_on_each_atom": {"HSE06": 0.018, "DD-PBE0": 0.018, "r²SCAN": 0.018, "PBEsol": 0.019}, "spin_in_its_sphere_in_HSE06": {"s": 0.008, "p": 0.01, "d": 0.01, "f": 0.002}, "isotropic_a_MHz": {"HSE06": -17.6, "DD-PBE0": -17.6, "r²SCAN": -22.9, "PBEsol": -14.4}, "axial_b_MHz": {"HSE06": -5.61, "DD-PBE0": -5.64, "r²SCAN": -5.89, "PBEsol": -6.03}, "principal_values_in_HSE06_MHz": [-28.8, -12.0, -12.0], "axis_of_b_in_HSE06": "0.89 -0.45 0.09", "quadrupole_coupling_eQVzz/h_MHz": {"HSE06": -69.0, "DD-PBE0": -69.0, "r²SCAN": -70.1, "PBEsol": -66.3}, "η_in_HSE06": 0.9}, {"nucleus": "¹⁹F", "count": 1, "role": "the defect's own", "place_Å": "0.59 0.92 -0.36", "from_the_nearest_atom_with_the_most_spin_Å": 3.09, "neighbours": "2 Hf at 2.07 to 2.20 Å and 1 Sr at 2.30 Å", "spin_on_each_atom": {"HSE06": 0.0, "DD-PBE0": 0.0, "r²SCAN": 0.0, "PBEsol": 0.0}, "isotropic_a_MHz": {"HSE06": -0.69, "DD-PBE0": -0.67, "r²SCAN": -0.49, "PBEsol": -0.78}, "core's_part_of_a_in_HSE06_MHz": -0.07, "axial_b_MHz": {"HSE06": 1.79, "DD-PBE0": 1.79, "r²SCAN": 1.63, "PBEsol": 1.79}, "principal_values_in_HSE06_MHz": [2.9, -2.74, -2.21], "axis_of_b_in_HSE06": "-0.36 0.87 -0.34"}, {"nucleus": "¹⁷O", "count": 1, "role": "the one with the most spin in HSE06", "place_Å": "1.57 -1.81 0.72", "neighbours": "2 Hf at 2.03 to 2.10 Å, 1 O at 2.09 Å and 1 Sr at 2.37 Å", "spin_on_each_atom": {"HSE06": 0.56, "DD-PBE0": 0.554, "r²SCAN": 0.531, "PBEsol": 0.482}, "spin_in_its_sphere_in_HSE06": {"s": 0.011, "p": 0.481}, "isotropic_a_MHz": {"HSE06": -54.6, "DD-PBE0": -51.6, "r²SCAN": -82.6, "PBEsol": -36.3}, "core's_part_of_a_in_HSE06_MHz": 78.3, "axial_b_MHz": {"HSE06": -91.2, "DD-PBE0": -90.2, "r²SCAN": -86.9, "PBEsol": -76.2}, "principal_values_in_HSE06_MHz": [-237, 37.5, 35.8], "axis_of_b_in_HSE06": "0.90 -0.19 0.39", "quadrupole_coupling_eQVzz/h_MHz": {"HSE06": -9.2, "DD-PBE0": -9.06, "r²SCAN": -8.39, "PBEsol": -7.21}, "η_in_HSE06": 0.28}, {"nucleus": "¹⁷O", "count": 1, "place_Å": "3.40 -2.26 1.60", "from_the_nearest_atom_with_the_most_spin_Å": 2.09, "neighbours": "1 O at 2.09 Å and 4 Hf at 2.19 to 2.43 Å", "spin_on_each_atom": {"HSE06": 0.406, "DD-PBE0": 0.406, "r²SCAN": 0.399, "PBEsol": 0.384}, "spin_in_its_sphere_in_HSE06": {"s": 0.012, "p": 0.348}, "isotropic_a_MHz": {"HSE06": -80.3, "DD-PBE0": -77.5, "r²SCAN": -97.3, "PBEsol": -59.1}, "core's_part_of_a_in_HSE06_MHz": 56.9, "axial_b_MHz": {"HSE06": -66.5, "DD-PBE0": -66.4, "r²SCAN": -65.2, "PBEsol": -60.5}, "principal_values_in_HSE06_MHz": [-213, -14.3, -13.2], "axis_of_b_in_HSE06": "0.89 -0.09 0.44", "quadrupole_coupling_eQVzz/h_MHz": {"HSE06": -6.24, "DD-PBE0": -6.24, "r²SCAN": -6.02, "PBEsol": -5.58}, "η_in_HSE06": 0.05}, {"nucleus": "¹⁷⁷Hf", "count": 1, "place_Å": "2.29 -3.48 -0.18", "from_the_nearest_atom_with_the_most_spin_Å": 2.03, "neighbours": "7 O at 2.02 to 2.43 Å", "spin_on_each_atom": {"HSE06": -0.015, "DD-PBE0": -0.015, "r²SCAN": -0.014, "PBEsol": -0.01}, "spin_in_its_sphere_in_HSE06": {"s": -0.001, "p": -0.001, "d": -0.015}, "isotropic_a_MHz": {"HSE06": -24.6, "DD-PBE0": -23.6, "r²SCAN": -21.4, "PBEsol": -17.0}, "axial_b_MHz": {"HSE06": -0.93, "DD-PBE0": -0.91, "r²SCAN": -0.84, "PBEsol": -0.73}, "principal_values_in_HSE06_MHz": [-26.4, -24.1, -23.2], "axis_of_b_in_HSE06": "0.32 0.48 0.82"}, {"nucleus": "¹⁷⁷Hf", "count": 1, "place_Å": "1.81 -1.13 2.69", "from_the_nearest_atom_with_the_most_spin_Å": 2.1, "neighbours": "7 O at 1.97 to 2.32 Å", "spin_on_each_atom": {"HSE06": -0.013, "DD-PBE0": -0.012, "r²SCAN": -0.011, "PBEsol": -0.009}, "spin_in_its_sphere_in_HSE06": {"s": -0.001, "d": -0.012}, "isotropic_a_MHz": {"HSE06": -23.4, "DD-PBE0": -22.4, "r²SCAN": -20.0, "PBEsol": -15.4}, "axial_b_MHz": {"HSE06": -1.1, "DD-PBE0": -1.09, "r²SCAN": -1.09, "PBEsol": -1.07}, "principal_values_in_HSE06_MHz": [-25.6, -23.4, -21.3]}, {"nucleus": "¹⁷⁷Hf", "count": 1, "place_Å": "4.03 -3.81 3.01", "from_the_nearest_atom_with_the_most_spin_Å": 3.91, "neighbours": "7 O at 2.03 to 2.27 Å", "spin_on_each_atom": {"HSE06": 0.006, "DD-PBE0": 0.007, "r²SCAN": 0.006, "PBEsol": 0.008}, "spin_in_its_sphere_in_HSE06": {"p": 0.002, "d": 0.004}, "isotropic_a_MHz": {"HSE06": 7.94, "DD-PBE0": 7.97, "r²SCAN": 5.71, "PBEsol": 4.29}, "axial_b_MHz": {"HSE06": 3.34, "DD-PBE0": 3.4, "r²SCAN": 3.5, "PBEsol": 3.89}, "principal_values_in_HSE06_MHz": [14.6, 4.65, 4.55], "axis_of_b_in_HSE06": "0.06 -0.67 0.74"}, {"nucleus": "¹⁷⁷Hf", "count": 1, "place_Å": "4.43 -0.74 0.36", "from_the_nearest_atom_with_the_most_spin_Å": 3.08, "neighbours": "7 O at 2.04 to 2.23 Å", "spin_on_each_atom": {"HSE06": -0.004, "DD-PBE0": -0.004, "r²SCAN": -0.004, "PBEsol": -0.003}, "spin_in_its_sphere_in_HSE06": {"d": -0.003}, "isotropic_a_MHz": {"HSE06": -6.84, "DD-PBE0": -6.72, "r²SCAN": -7.37, "PBEsol": -6.79}, "axial_b_MHz": {"HSE06": -0.31, "DD-PBE0": -0.3, "r²SCAN": -0.35, "PBEsol": -0.26}, "principal_values_in_HSE06_MHz": [-7.46, -6.59, -6.48], "axis_of_b_in_HSE06": "0.54 0.68 -0.49"}], "agreement_between_methods": {"about": "Each is against HSE06. The overlap is 1 − Σ|s − s′|/Σ(|s| + |s′|) over all atoms, and is 1 where their spins are the same. The counts and the mean are over the shells above that have a principal value of 5 MHz or more in HSE06, and the mean is of the changes' sizes, in the principal value whose axis lies nearest to that of HSE06's largest. DD-PBE0 has nearly HSE06's share of exact exchange in this host, so their agreement is little test.", "DD-PBE0": {"overlap_of_the_atoms'_spins": 0.99, "shells_with_the_same_sign_of_a": "7 of 7", "same_strongest_shell": true, "mean_change_in_the_largest_principal_value_percent": 2}, "r²SCAN": {"overlap_of_the_atoms'_spins": 0.97, "shells_with_the_same_sign_of_a": "7 of 7", "same_strongest_shell": true, "mean_change_in_the_largest_principal_value_percent": 12}, "PBEsol": {"overlap_of_the_atoms'_spins": 0.91, "shells_with_the_same_sign_of_a": "7 of 7", "same_strongest_shell": true, "mean_change_in_the_largest_principal_value_percent": 18}}, "host_crystal": {"space_group": "P2_1/c", "primitive_cell_Å": ["5.1136 0.0000 -0.0068", "0.0000 5.1816 0.0000", "-0.8647 0.0000 5.2237"], "supercell_matrix": [[-1, 2, -1], [1, 2, 1], [2, -1, -1]], "nearest_image_Å": 12.4}, "run_times": ["a rough start in PBEsol or PBEsol+U, an HSE06 relaxation, and the couplings in HSE06 and then in the three other methods, in VASP (144 atoms): 5,863 s on 16 vCPUs (Intel Xeon)."]}